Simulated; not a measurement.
{"formula": "ScCuSi2", "space_group": "Cmcm", "property": "Bader charges", "method": {"name": "r²SCAN, with Bader's analysis of the density", "program": "our DFT code", "known_error": "In our tests on over 100 crystals, our DFT code's and VASP's mean charges of an element differed by 0.01 e in the median, and by about 0.3 e at most, in perchlorates, where our DFT code's match a calculation with all the electrons."}, "notes": ["Sites are numbered by element in the order of the structure's list, and are given only where an element's atoms differ by 0.05 e or more.", "A Bader charge is not an oxidation state: in a salt it's usually smaller, and in an alloy it also counts how the atoms share the space.", "Our own script averages the atoms' charges, and gives any maximum of the density on a bond between two like atoms of a non-metal or metalloid to those atoms.", "Electrons between the atoms, as in an electride, count as an atom's unless the density has a maximum there."], "values": {"mean_charges_e": {"Sc": 1.56, "Cu": -0.73, "Si": -0.41}, "charges_of_unlike_sites_e": {"Si1": -0.81, "Si2": -0.02}, "mean_basin_volumes_Å3": {"Sc": 11.4, "Cu": 15.0, "Si": 17.5}}, "structure": {"cell": {"a": 3.739, "b": 16.898, "c": 3.885}, "sites": [["Sc", "4c", 0, 0.0959, 0.25], ["Cu", "4c", 0, 0.3315, 0.25], ["Si", "4c", 0, 0.4635, 0.25], ["Si", "4c", 0, 0.7478, 0.25]], "relaxed_in": "r²SCAN", "starting_structure": "a calculated one from the Open Quantum Materials Database"}, "ground_state": {"method": "r²SCAN", "program": "our DFT code", "energy_above_hull_meV_per_atom": 88, "magnetic_order": "none"}, "run_times": {"this_property": ["Our DFT code, r²SCAN single point with Bader charges (8 atoms, 720 k-points): 46 s on 4 vCPUs (Intel Xeon)."]}}